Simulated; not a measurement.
{"formula": "PtAu2Zn", "space_group": "P4mm", "property": "electric field gradients and quadrupole couplings", "method": {"name": "r²SCAN", "program": "dft", "known_error": "These runs use's own PAW data, which differ from the ground state's."}, "notes": ["The gradients are for atoms at rest. Vzz is the tensor's principal value of largest size. A coupling is the size of eQVzz/h, for the isotope's tabulated quadrupole moment Q (Stone, IAEA, INDC(NDS)-0833, 2021). A site's number counts its element's sites in the structure's order.", "Spin–orbit coupling is left out, which can move the gradients at and beside Pt and Au. In our tests it moved some heavy elements' by next to nothing, and Bi's in Bi₂Se₃ by over half.", "We haven't compared a gradient at Pt with measurement, so the known error doesn't cover it."], "caution": "Some of these results are doubtful; see the notes after them.", "values": {"sites": {"Pt": {"Vzz_1e21_V_per_m2": 10.9, "asymmetry": 0.0}, "Au1": {"Vzz_1e21_V_per_m2": 4.75, "asymmetry": 0.0, "Vzz_axis": "along c", "isotope": "197Au", "quadrupole_coupling_size_MHz": 62.8, "highest_NQR_line_MHz": 31.4}, "Au2": {"Vzz_1e21_V_per_m2": 0.67, "asymmetry": 0.0, "Vzz_axis": "along c", "isotope": "197Au", "quadrupole_coupling_size_MHz": 8.91, "highest_NQR_line_MHz": 4.45}, "Zn": {"Vzz_1e21_V_per_m2": -1.2, "asymmetry": 0.0, "isotope": "67Zn", "quadrupole_coupling_size_MHz": 3.54, "highest_NQR_line_MHz": 1.06}}}, "structure": {"cell": {"a": 2.881, "c": 7.666}, "sites": [["Pt", "1a", 0, 0, 0], ["Au", "1a", 0, 0, 0.4542], ["Au", "1b", 0.5, 0.5, 0.7331], ["Zn", "1b", 0.5, 0.5, 0.2117]], "relaxed_in": "r²SCAN", "starting_structure": "a calculated one from the Alexandria database"}, "ground_state": {"method": "r²SCAN", "program": "dft", "energy_above_hull_meV_per_atom": 80, "magnetic_order": "none"}, "notes_on_the_results": {"notes": ["By Löwdin's projections in the DFT code, Au1's d orbitals hold 9.77 electrons, and dxy + dx²−y² − (dxz + dyz)/2 − dz² is −0.01, with z along the axis of Vzz; Au2's d orbitals hold 9.77 electrons, and dxy + dx²−y² − (dxz + dyz)/2 − dz² is +0.01, with z along the axis of Vzz. These counts move charge from anions to cations, so they compare only between sites with like neighbours, and to about 0.03 electron. A positive imbalance makes Vzz more positive, but uneven p orbitals, which aren't counted, often outweigh it.", "The gradient at Pt is what is left of large parts that cancel.", "The gradient at Au1 and Au2 is less sure than the known error says. Those of linear gold(I) were 11 to 38% too small, and those of square-planar gold(III) up to 1.9 mm/s off, most of all where the measured one is near zero.", "At Pt and Zn, a coarser mesh of k-points may change the gradient by up to a quarter, or by 0.04 × 10²¹ V/m² where it is small."]}, "run_times": {"this_property": ["r²SCAN single point with electric field gradients (4 atoms, 15,680 k-points): 2.3 min on 4 vCPUs (Intel Xeon).", "r²SCAN single point with electric field gradients on a coarser k-mesh as a check (4 atoms, 6,174 k-points): 49 s on 4 vCPUs (Intel Xeon).", "r²SCAN single point (4 atoms, 3,072 k-points): 65 s on 4 vCPUs (Intel Xeon).", "Together these used 17 vCPU-minutes."]}}